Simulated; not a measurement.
{"reaction": "[Pb(C₃H₃O₄)(H₂O)₃]⁺ ⇌ [Pb(C₃H₂O₄)(H₂O)₃] + H⁺", "what": "Loss of a proton from Pb(II) with 1 × malonate, at a net charge of +1", "ligand": {"name": "malonate", "as_a_neutral_molecule": "C₃H₄O₄", "SMILES_without_its_movable_protons,_and_with_its_donors_numbered": "[O-:1]C(=[O:2])CC([O-:3])=[O:4]"}, "about": "An equilibrium in water at 25 °C and infinite dilution, of the sort that decides what wet etches, cleans and polishes dissolve and keep in solution. A complex here has one central atom, and is given in its lowest form found, with whatever number of bound waters that has. Ions and ligands are crossed to fill series, so many of these species would really precipitate, polymerise or react further, or form too slowly to be seen, and none of that is considered.", "series": ["Loss of a proton from M(II) with 1 × malonate, at a net charge of +1", "Loss of a proton from Pb(II) with 1 × L, at a net charge of +1", "Loss of a proton from Pb(II) with n × malonate, at a net charge of +3 − 2n", "Loss of a proton from Pb(II) with 1 × malonate, at a net charge of q"], "method": {"solvent": "There are two models of the water, both inside a continuum. The fuller one gives each solute 12 explicit outer waters, beyond any that are bound to its centre. The other has no outer waters. The continuum has no hydrogen bonds, and hydrates small or highly charged ions too weakly, so without outer waters a reaction that neutralises charge is often too favourable by many powers of ten.", "structures": "The learned potential OrbMol-v2, with a cheap continuum and corrections from DFT, searched the number of bound waters, the donors, the protons' places, the shape and the conformation. The lowest forms were then relaxed in B3LYP-D4 by PySCF, in C-PCM water with SMD's radii, with def2-SVP on H to F, def2-TZVP on heavier atoms (less the main groups' f functions), and diffuse functions on N, chalcogens and halogens. They were ranked by their free energy in ωB97M-V, the main method, less 8 kJ/mol for each bound water, which is our estimate of its gain from outer waters. The lowest was given outer waters, as were any close second and any likely form with one or two more bound waters, which may last only among outer ones. The lowest of those was then taken, by that method and the potential's vibrations, or by DFT's own where those were in doubt. It's used in every method. The model with no outer waters uses the form from which that cluster was begun, which needn't be its own lowest. Except under its clusters, a species is described below as it is with no outer waters.", "outer_waters": "The learned potential searched about 250 arrangements of the outer waters on that form, and B3LYP-D4 relaxed the whole of the likeliest cluster in which the solute keeps its protons and ligands. Its vibrations are from one-sided differences of DFT's forces, less the potential's estimate of their anharmonic error. A solute X has the chemical potential of X(H₂O)₁₂, less that of (H₂O)₁₂ at a twelfth of the liquid's concentration. One minimum so stands for the liquid's many arrangements. Bound waters may come off as it relaxes, which leaves more than 12 outer ones, and those further ones are subtracted at water's own chemical potential. The solute's conformation isn't searched again among the waters, so it may keep an inner hydrogen bond that they would really open. A free ligand, or an ion with only water's ligands, usually has the mean of two or three independent searches. Any CCSD(T) value with outer waters is ωB97M-V's, plus what CCSD(T) changes in the reaction without them, in which each proton is for this counted as H₃O⁺ less H₂O. There is none if a species has another form among the waters.", "free_energies": "All methods share the terms for nuclear motion: a rigid rotor with B3LYP-D4's unscaled harmonic vibrations, from differences of its forces, with Grimme's free-rotor entropy for modes under about 100 cm⁻¹. Small imaginary wavenumbers, which waters' nearly free turns often give, count as real. The terms include the spin's multiplicity and the symmetry number, which for a complex and its clusters is that of its donors on the nearest ideal polyhedron, halved if it's chiral and its ligand isn't. A linear complex has the whole molecule's, if that is larger. Other forms, conformers and orbital degeneracy aren't counted. Solutes are at 1 mol/L, and water is the pure liquid.", "energies": "Final energies are single points by PySCF, in the def2-TZVPD basis with density fitting, in SMD's continuum of water at 25 °C, with SMD18's radii for Br and I and at least 2 Å for each metal. Elements past Kr have def2's scalar-relativistic core potentials, and there is no other relativity, no spin–orbit coupling and no counterpoise correction. The second continuum is C-PCM, with 1.2 times the van der Waals radii (1.32 Å for H, and at least 2.4 Å for metals) and no surface tensions. The values in a vacuum are on the same structures. There most ions with two or more negative charges don't bind their last electrons, which only the basis holds in. CCSD(T) is a composite estimate of its basis limit in a vacuum, with ωB97M-V's solvation energy added: Hartree–Fock in quadruple zeta, MP2's correlation extrapolated from triple and quadruple zeta (both by PySCF), and Psi4's DLPNO-CCSD(T) less its local MP2 in triple zeta, with its normal cut-offs, but for a tight one on pairs and looser ones on triples. The bases are jun-cc-pV(n+d)Z for H, B to F and Al to Cl, cc-pwCVnZ for the d block, and aug-cc-pwCVnZ less its highest diffuse shell for the heavier p block, with core potentials from Cu on. The d block's outer cores and the heavier p block's d shells are correlated, and other cores are frozen. On 14 small reactions of ours, the local approximation was 0.014 eV (0.6% of their mean size) from canonical CCSD(T) on average, and at most 0.04 eV (3%), and bound every complex a little too weakly.", "water": "With outer waters, a water molecule's chemical potential is the step from (H₂O)₁₂ to (H₂O)₁₃, by the means of about 16 searches of each. Without them, it's that of one molecule in the continuum, at 55.34 mol/L.", "protons": "With outer waters, the proton's chemical potential is calculated, as the step from (H₂O)₁₂ to H⁺(H₂O)₁₂. Without them it isn't calculated: its hydration free energy is −1112.5 kJ/mol, which Tissandier and colleagues derived from measurements (as given by Kelly, Cramer and Truhlar, J. Phys. Chem. B 111, 408).", "properties": "Charges, spins and Wiberg's bond orders are of ωB97M-V's orbitals in SMD, in intrinsic atomic orbitals that are built on the free atoms' Hartree–Fock orbitals. The frontier levels are that calculation's too, where the lowest empty one is often a diffuse state, and the dipole is about the centre of mass.", "tests": "Of 464 species that were searched again with twice the starts, 13 came out over 14 kJ/mol lower with outer waters, which is 2.5 powers of ten in a constant, and 13 as much higher. The largest fall was 25 kJ/mol. Of 925 searches of outer waters on ions that had several, 1 ended over 25 kJ/mol above their middle one, or the lower of two. Such a stray is left out, but wouldn't be noticed in a complex with a ligand, which nearly always has only one. In 189 reactions with no outer waters, ωB97M-V/def2-QZVPPD was 2.9 kJ/mol from the main method on average (4.2% of their free energies' mean size). In 189 reactions with no outer waters, ωB97M-V by Psi4 was 0.9 kJ/mol from the main method on average (1.3% of their free energies' mean size).", "runs": "The runs below include those on rival forms, whose warnings needn't apply to the forms that are used."}, "results": [{"model": "with 12 outer waters", "equation": "[Pb(C₃H₃O₄)(H₂O)₃]⁺ ⇌ [Pb(C₃H₂O₄)(H₂O)₃] + H⁺", "known_error": "Against 183 pKa values of complexes and oxoacids that were measured, or follow from measured constants, ωB97M-V's values with 12 outer waters were 1.6 powers of ten off on average (26% of their mean size), with a mean error of −0.3. The other methods' average misses were: PBE0-D3(BJ) 2.2, r²SCAN-D4 2.6, CCSD(T) 2.1 (on 81). Between like-charged cases that differ only in the ion or the ligand, the 1548 changes were off by 55% of their measured mean size, and 90% of the 1221 of a power of ten or more had the right sign. Within one oxidation state, the 563 changes were off by 80% of their measured mean size, and 85% of the 362 of a power of ten or more had the right sign. The check of ωB97M-V, whose marks were 2 powers of ten, 50% and 85%, was missed. For the 50 with this case's charges, the mean error was −0.1, with a standard deviation of 2.5. For the 4 with this ion, the mean error was −1.1. Too few have this ligand to give an error for those.", "scatter": "Independent searches of one solute's outer waters scatter by about 6 kJ/mol, which here is a standard deviation of about 1.4 in the value.", "pKa": {"ωB97M-V": 0.7, "PBE0-D3(BJ)": -1.9, "r²SCAN-D4": -1.4}, "agreement": "The 3 methods differ in sign, and span 2.6. They share the structures and the model of the water, whose errors aren't in that spread."}, {"model": "with no outer waters", "equation": "[Pb(C₃H₃O₄)(H₂O)₃]⁺ ⇌ [Pb(C₃H₂O₄)(H₂O)₃] + H⁺", "known_error": "Against 184 pKa values of complexes and oxoacids that were measured, or follow from measured constants, ωB97M-V's values with no outer waters were 3.7 powers of ten off on average (61% of their mean size), with a mean error of −1.6. The other methods' average misses were: PBE0-D3(BJ) 3.7, r²SCAN-D4 3.6, LC-ωPBE-D3(BJ) 3.8, CCSD(T) 4.3 (on 98). Between like-charged cases that differ only in the ion or the ligand, the 1583 changes were off by 91% of their measured mean size, and 87% of the 1256 of a power of ten or more had the right sign. Within one oxidation state, the 564 changes were off by 118% of their measured mean size, and 85% of the 363 of a power of ten or more had the right sign. The check of ωB97M-V, whose marks were 2 powers of ten, 50% and 85%, was missed. For the 50 with this case's charges, the mean error was −2.6, with a standard deviation of 3.1. For the 4 with this ion, the mean error was −1.7. Too few have this ligand to give an error for those.", "pKa": {"ωB97M-V": 3.0, "PBE0-D3(BJ)": 4.5, "r²SCAN-D4": 3.4, "LC-ωPBE-D3(BJ)": 5.4, "CCSD(T)": 5.9}, "agreement": "The 5 methods agree in sign, and span 2.9, or 97% of ωB97M-V's value. They share the structures and the model of the water, whose errors aren't in that spread.", "in_another_continuum": {"ωB97M-V in C-PCM": 4.6}}], "free_energy's_parts_kJ_per_mol": {"ωB97M-V energy in a vacuum": 1051.2, "ωB97M-V SMD solvation": 110.0, "the protons' cited hydration": -1112.5, "B3LYP-D4 nuclear motion, with spin and symmetry": -31.8, "total with no outer waters": 16.8, "ωB97M-V change to the model with outer waters": -12.9, "total with 12 outer waters": 3.9}, "species": [{"species": "[Pb(C₃H₃O₄)(H₂O)₃]⁺", "spin": "singlet", "coordination_number": 5, "shape": "irregular, and nearest to square pyramidal", "opposite_each_other": ["H₂O and H₂O"], "bonds_to_the_centre": [{"donor": "carboxyl O of C₃H₃O₄", "B3LYP-D4_lengths_Å": [2.438, 2.698], "ωB97M-V_bond_orders": [0.3, 0.18]}, {"donor": "H₂O", "B3LYP-D4_lengths_Å": [2.55, 2.605, 2.627], "ωB97M-V_bond_orders": [0.23, 0.21, 0.21]}], "ωB97M-V_charges_e": {"Pb": 1.34, "C₃H₃O₄": -0.65, "H₂O, on average": 0.1}, "the_ligands'_movable_protons_are_on": {"carboxyl O": 1}, "most_positive_proton": {"on": "O", "ωB97M-V_charge_e": 0.435, "B3LYP-D4_bond_length_Å": 0.977}, "ωB97M-V_levels_eV": {"highest filled": -10.328, "lowest empty": 0.579}, "ωB97M-V_dipole_D": 9.25, "ωB97M-V_SMD_solvation_energy_kJ_per_mol": -349.1, "CCSD_T1_diagnostic": 0.0153, "B3LYP-D4_zero_point_energy_kJ_per_mol": 359.4, "symmetry_number": 1, "searched": {"relaxations by the learned potential": 220, "constitutions ranked by DFT": 32, "forms that DFT began to relax": 9}, "other_forms": [{"form": "[Pb(C₃H₃O₄)(H₂O)₅]⁺", "spin": "singlet", "shape": "capped trigonal prismatic", "donors": {"carboxyl O of C₃H₃O₄": 2, "H₂O": 5}, "the_ligands'_movable_protons_are_on": {"carboxyl O": 1}, "free_energy_above_it_with_no_outer_waters_kJ_per_mol": {"ωB97M-V": 13.2, "PBE0-D3(BJ)": 9.1, "r²SCAN-D4": 5.7, "LC-ωPBE-D3(BJ)": 14.9}}, {"form": "[Pb(C₃H₃O₄)(H₂O)₂]⁺", "spin": "singlet", "shape": "seesaw", "donors": {"carboxyl O of C₃H₃O₄": 2, "H₂O": 2}, "the_ligands'_movable_protons_are_on": {"carboxyl O": 1}, "free_energy_above_it_with_no_outer_waters_kJ_per_mol": {"ωB97M-V": -0.9, "PBE0-D3(BJ)": -1.4, "r²SCAN-D4": 1.8, "LC-ωPBE-D3(BJ)": -3.3}}], "B3LYP-D4_harmonic_wavenumbers_cm⁻¹": "4i 37 46 55 61 71 76 84 95 100 102 130 172 183 196 206 238 289 350 387 404 421 437 441 457 497 595 619 680 705 806 916 957 985 1169 1179 1272 1379 1394 1465 1567 1568 1572 1601 1728 3078 3138 3531 3686 3746 3752 3803 3824 3830", "B3LYP-D4_atoms_Å": "Pb 0.000 0.000 0.000; O -2.028 1.707 -0.500; C -1.153 2.586 -0.698; O 0.083 2.300 -0.806; C -1.541 4.052 -0.727; C -1.309 4.687 0.625; O -0.912 4.101 1.619; O -1.596 5.985 0.627; H -0.944 4.601 -1.470; H -2.604 4.176 -0.983; O 0.399 -0.241 -2.563; O -0.081 1.444 2.194; O 2.479 0.593 0.054; H -1.442 6.359 1.517; H 0.772 0.574 -2.938; H 1.045 -0.934 -2.776; H -0.339 2.369 1.988; H 0.806 1.508 2.584; H 2.601 1.557 0.020; H 2.902 0.316 0.884", "forms_compared_with_outer_waters": {"about": "Each is from its own search, and as DFT left it. Their free energies are by ωB97M-V and the learned potential's vibrations, and are unsure by about 10 kJ/mol. ", "forms": [{"form": "[Pb(C₃H₃O₄)(H₂O)₃]⁺", "spin": "singlet", "shape": "seesaw", "donors": {"carboxyl O of C₃H₃O₄": 1, "H₂O": 3}, "the_ligands'_movable_protons_are_on": {"carboxyl O": 1}, "free_energy_kJ_per_mol": 0}, {"form": "[Pb(C₃H₃O₄)(H₂O)₅]⁺", "spin": "singlet", "shape": "trigonal prismatic", "donors": {"carboxyl O of C₃H₃O₄": 1, "H₂O": 5}, "the_ligands'_movable_protons_are_on": {"carboxyl O": 1}, "free_energy_kJ_per_mol": 6}]}, "its_clusters_with_outer_waters": [{"its_form_in_this_cluster": {"form": "[Pb(C₃H₃O₄)(H₂O)₃]⁺", "spin": "singlet", "shape": "seesaw", "donors": {"carboxyl O of C₃H₃O₄": 1, "H₂O": 3}, "the_ligands'_movable_protons_are_on": {"carboxyl O": 1}}, "hydrogen_bonds_given_to_the_outer_waters": 6, "hydrogen_bonds_taken_from_them": 5, "ωB97M-V_charge_on_them_e": 0.18, "B3LYP-D4_bonds_to_the_centre_Å": {"carboxyl O of C₃H₃O₄": [2.408], "H₂O": [2.445, 2.528, 2.641]}, "ωB97M-V_chemical_potential_less_that_with_no_outer_waters_kJ_per_mol": 2.0}], "the_first_cluster's_B3LYP-D4_atoms_Å": "Pb 0.000 0.000 0.000; O -2.406 1.884 -0.651; C -1.432 2.650 -0.785; O -0.222 2.236 -0.864; C -1.618 4.161 -0.829; C -0.874 4.814 0.313; O -0.766 4.275 1.416; O -0.370 5.989 0.034; H -1.252 4.555 -1.787; H -2.683 4.420 -0.730; O 1.125 -0.070 -2.263; O -0.263 1.546 2.125; O 2.325 0.519 0.551; H 0.154 6.388 0.814; H 1.790 0.655 -2.356; H 1.664 -0.899 -2.311; H -0.530 2.448 1.850; H 0.583 1.679 2.629; H 2.419 1.504 0.417; H 2.659 0.309 1.460; O 1.931 1.983 3.699; H 2.613 1.301 3.515; H 1.521 1.755 4.569; O 5.916 0.032 1.345; H 6.363 0.893 1.357; H 5.518 -0.039 0.445; O -1.649 0.647 4.335; H -2.448 1.178 4.478; H -1.262 0.986 3.492; O 0.509 1.271 5.937; H 0.291 2.003 6.534; H -0.330 1.070 5.454; O 4.419 -0.320 -0.988; H 4.380 0.390 -1.659; H 3.638 -0.099 -0.423; O 3.649 -0.017 2.863; H 3.569 -0.895 3.264; H 4.527 -0.003 2.398; O 2.862 -2.212 -2.307; H 2.642 -2.926 -1.689; H 3.531 -1.663 -1.834; O -4.969 2.761 -0.155; H -4.048 2.480 -0.370; H -5.346 3.037 -1.003; O 1.146 7.023 1.889; H 0.677 7.446 2.626; H 1.581 6.233 2.277; O 3.172 1.836 -2.423; H 3.010 2.444 -1.672; H 3.235 2.402 -3.207; O 1.856 4.372 2.356; H 2.002 3.599 2.950; H 0.896 4.335 2.160; O 2.260 3.113 -0.097; H 2.230 3.641 0.736; H 1.320 2.996 -0.366"}, {"species": "[Pb(C₃H₂O₄)(H₂O)₃]", "spin": "singlet", "coordination_number": 4, "shape": "distorted seesaw", "bonds_to_the_centre": [{"donor": "carboxyl O of C₃H₂O₄", "B3LYP-D4_lengths_Å": [2.365], "ωB97M-V_bond_orders": [0.36]}, {"donor": "H₂O", "B3LYP-D4_lengths_Å": [2.479, 2.592, 2.598], "ωB97M-V_bond_orders": [0.29, 0.23, 0.22]}], "ωB97M-V_charges_e": {"Pb": 1.37, "C₃H₂O₄": -1.52, "H₂O, on average": 0.05}, "most_positive_proton": {"on": "O", "ωB97M-V_charge_e": 0.417, "B3LYP-D4_bond_length_Å": 0.971}, "ωB97M-V_levels_eV": {"highest filled": -9.754, "lowest empty": 0.634}, "ωB97M-V_dipole_D": 19.67, "ωB97M-V_SMD_solvation_energy_kJ_per_mol": -239.1, "CCSD_T1_diagnostic": 0.0161, "B3LYP-D4_zero_point_energy_kJ_per_mol": 335.2, "symmetry_number": 1, "searched": {"relaxations by the learned potential": 660, "constitutions ranked by DFT": 89, "forms that DFT began to relax": 17}, "other_forms": [{"form": "[Pb(C₃H₂O₄)(H₂O)₂]", "spin": "singlet", "shape": "seesaw", "donors": {"carboxyl O of C₃H₂O₄": 2, "H₂O": 2}, "free_energy_above_it_with_no_outer_waters_kJ_per_mol": {"ωB97M-V": -11.4, "PBE0-D3(BJ)": -9.0, "r²SCAN-D4": -4.5, "LC-ωPBE-D3(BJ)": -16.7}}, {"form": "[Pb(C₃H₂O₄)(H₂O)]", "spin": "singlet", "shape": "trigonal pyramidal", "donors": {"carboxyl O of C₃H₂O₄": 2, "H₂O": 1}, "free_energy_above_it_with_no_outer_waters_kJ_per_mol": {"ωB97M-V": -13.7, "PBE0-D3(BJ)": -12.3, "r²SCAN-D4": -4.5, "LC-ωPBE-D3(BJ)": -21.4}}], "B3LYP-D4_harmonic_wavenumbers_cm⁻¹": "17 69 78 89 94 110 129 164 166 178 201 217 220 247 261 361 372 407 420 456 476 504 582 588 626 696 803 824 923 927 952 970 994 1177 1272 1342 1404 1434 1560 1576 1591 1600 1613 3070 3134 3157 3188 3408 3792 3800 3800", "B3LYP-D4_atoms_Å": "Pb 0.000 0.000 0.000; O 0.275 2.324 0.341; C 1.386 2.955 0.209; O 2.462 2.591 0.736; C 1.358 4.185 -0.676; C 1.333 3.870 -2.186; O 1.247 2.656 -2.570; O 1.388 4.848 -2.961; H 0.451 4.771 -0.461; H 2.229 4.825 -0.478; O 2.046 0.087 1.588; O -1.021 1.159 -2.089; O 1.884 0.269 -1.588; H 1.771 1.197 -1.944; H 2.760 -0.502 1.296; H -0.293 1.773 -2.354; H 2.732 0.267 -1.114; H 2.345 1.013 1.363; H -1.123 0.545 -2.834", "forms_compared_with_outer_waters": {"about": "Each is from its own search, and as DFT left it. Their free energies are by ωB97M-V and the learned potential's vibrations, and are unsure by about 10 kJ/mol. ", "forms": [{"form": "[Pb(C₃H₂O₄)(H₂O)₃]", "spin": "singlet", "shape": "seesaw", "donors": {"carboxyl O of C₃H₂O₄": 1, "H₂O": 3}, "free_energy_kJ_per_mol": 0}, {"form": "[Pb(C₃H₂O₄)(H₂O)₂]", "spin": "singlet", "shape": "seesaw", "donors": {"carboxyl O of C₃H₂O₄": 2, "H₂O": 2}, "free_energy_kJ_per_mol": 15}, {"form": "[Pb(C₃H₂O₄)(H₂O)₄]", "spin": "singlet", "shape": "square pyramidal", "donors": {"carboxyl O of C₃H₂O₄": 1, "H₂O": 4}, "free_energy_kJ_per_mol": 20}]}, "its_clusters_with_outer_waters": [{"hydrogen_bonds_given_to_the_outer_waters": 4, "hydrogen_bonds_taken_from_them": 7, "ωB97M-V_charge_on_them_e": -0.07, "B3LYP-D4_bonds_to_the_centre_Å": {"carboxyl O of C₃H₂O₄": [2.4], "H₂O": [2.432, 2.573, 2.594]}, "ωB97M-V_chemical_potential_less_that_with_no_outer_waters_kJ_per_mol": -18.0}], "the_first_cluster's_B3LYP-D4_atoms_Å": "Pb 0.000 0.000 0.000; O 0.469 2.305 0.479; C 1.518 2.946 0.120; O 2.678 2.477 0.186; C 1.327 4.334 -0.467; C 1.524 4.288 -1.987; O 1.018 3.297 -2.609; O 2.155 5.214 -2.544; H 0.305 4.691 -0.273; H 2.046 5.035 -0.027; O 2.460 -0.183 0.730; O -2.134 0.962 -1.118; O 0.913 0.640 -2.161; H 0.901 1.628 -2.272; H 2.958 -0.776 0.114; H -1.974 1.674 -1.797; H 1.859 0.376 -2.361; H 2.736 0.746 0.536; H -2.479 0.187 -1.627; O -1.377 1.664 -5.344; H -1.172 0.766 -4.972; H -2.012 1.527 -6.062; O -1.714 2.951 -2.895; H -0.768 3.160 -2.733; H -1.714 2.553 -3.794; O -2.840 -1.224 -2.650; H -2.733 -2.055 -2.162; H -2.034 -1.151 -3.218; O -0.616 -0.602 -4.088; H -0.063 -0.158 -3.401; H 0.028 -1.079 -4.668; O 4.027 3.975 -4.122; H 3.306 4.497 -3.695; H 3.568 3.409 -4.762; O -2.167 3.064 0.856; H -1.195 2.957 0.758; H -2.505 2.351 0.284; O 2.847 0.582 -5.504; H 3.526 0.790 -6.163; H 2.259 1.390 -5.445; O 1.283 -1.660 -5.756; H 1.785 -2.405 -5.392; H 1.902 -0.890 -5.717; O 1.226 2.706 -5.264; H 0.314 2.382 -5.433; H 1.207 2.995 -4.318; O 3.415 0.090 -2.872; H 3.327 0.222 -3.846; H 3.891 0.894 -2.531; O 4.552 2.345 -1.898; H 4.374 2.962 -2.646; H 3.895 2.559 -1.201; O 3.764 -1.855 -1.025; H 3.668 -1.266 -1.813; H 3.219 -2.632 -1.218"}], "run_times": ["a search by a learned potential (OrbMol-v2, with a cheap continuum), with single points and forces by B3LYP-D4 in C-PCM water in PySCF, 3 runs (22 to 29 atoms): 583 to 779 s each on 16 vCPUs (AMD EPYC).", "relaxation of the likeliest forms by B3LYP-D4 in C-PCM water, in PySCF, 2 runs (28 to 29 atoms): 658 to 674 s each on 16 vCPUs (AMD EPYC, Intel Xeon).", "a search by a learned potential (OrbMol-v2, with a cheap continuum), with single points by B3LYP-D4 in C-PCM water in PySCF (3 atoms): 18 s on 8 vCPUs (AMD EPYC).", "relaxation of the likeliest forms by B3LYP-D4 in C-PCM water, in PySCF (3 atoms): 17 s on 4 vCPUs (AMD EPYC).", "vibrations by B3LYP-D4 in C-PCM water, in PySCF (3 atoms): 5 s on 4 vCPUs (AMD EPYC).", "def2-TZVPD single points in PySCF, in four functionals in SMD water, and in ωB97M-V also in C-PCM and a vacuum, 11 runs (3 to 23 atoms): 11 to 1,068 s each on 4 vCPUs (AMD EPYC).", "def2-TZVPD single points in PySCF, in four functionals in SMD water, and in ωB97M-V also in C-PCM and a vacuum, 2 runs (25 to 26 atoms): 575 to 705 s each on 8 vCPUs (AMD EPYC).", "vibrations by B3LYP-D4 in C-PCM water, in PySCF, 6 runs (13 to 26 atoms): 166 to 1,444 s each on 16 vCPUs (AMD EPYC, Intel Xeon).", "a search of outer waters by a learned potential (OrbMol-v2, with a cheap continuum), 5 runs (52 to 62 atoms): 604 to 1,683 s each on 32 vCPUs (AMD EPYC, Intel Xeon).", "relaxation with outer waters by B3LYP-D4 in C-PCM water, in PySCF, 2 runs (61 to 62 atoms): 849 to 933 s each on 32 vCPUs (AMD EPYC).", "def2-TZVPD single points in PySCF, in three functionals in SMD water, 5 runs (52 to 62 atoms): 545 to 1,839 s each on 32 vCPUs (AMD EPYC, Intel Xeon).", "relaxation with outer waters by B3LYP-D4 in C-PCM water, in PySCF, 3 runs (52 to 56 atoms): 817 to 1,590 s each on 16 vCPUs (AMD EPYC, Intel Xeon).", "vibrations with outer waters by B3LYP-D4 in C-PCM water, in PySCF, 5 runs (55 to 56 atoms): 1,683 to 3,768 s each on 32 vCPUs (AMD EPYC, Intel Xeon).", "a search by a learned potential (OrbMol-v2, with a cheap continuum), with single points by B3LYP-D4 in C-PCM water in PySCF (22 atoms): 338 s on 16 vCPUs (AMD EPYC).", "relaxation of the likeliest forms by B3LYP-D4 in C-PCM water, in PySCF, 2 runs (16 to 22 atoms): 141 to 524 s each on 8 vCPUs (Intel Xeon).", "a search for forms with more bound waters by a learned potential (OrbMol-v2, with a cheap continuum), with single points by B3LYP-D4 in C-PCM water in PySCF (25 atoms): 133 s on 8 vCPUs (AMD EPYC)."]}